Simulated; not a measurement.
{"formula": "Cu6TeSe2", "space_group": "C2/c", "property": "relaxed structure and formation energy", "method": {"name": "r²SCAN", "program": "dft", "known_error": "On compounds other than oxides and halides in our tests, it missed measured formation enthalpies by 0.06 eV per atom and volumes by 1.6% on average. Its competing phases and elements may have used any of our builds. Put on one zero, their energies agreed within 0.13 meV per atom in nine of ten, but about one magnetic run in fifty ended in another state."}, "notes": ["A learned potential took the relaxation's first steps, and DFT finished it. No distortion of lower symmetry was looked for, except any that an order of spins or orbitals brings, so the crystal may be unstable against one.", "The values with spin–orbit coupling rest on a further run, with no atom moved. All the others leave it out.", "The hull is built from a list of measured and predicted phases of these elements, in the same method. Most of those were relaxed by a learned potential and then loosely by DFT, which in a few left the potential's cell as it was.", "In our tests the cohesive energies of 22 transition metals missed by 0.4 eV per atom on average, and a compound carries its elements' errors in proportion.", "A label such as Cu1 counts that element's sites, in the structure's order.", "The formation energy is relative to fcc Cu, trigonal Te and trigonal Se.", "Our list of phases has no other structure of this formula, so none was compared.", "r²SCAN puts Cu's and Ag's filled d levels too high, so such a compound's gap is typically 0.6 to 1.1 eV too narrow, and can close."], "caution": "Some of these results are doubtful; see the notes after them.", "structure": {"cell": {"a": 12.254, "b": 7.42, "c": 8.099, "beta": 121.17}, "sites": [["Cu", "8f", 0.0745, 0.0061, 0.4414], ["Cu", "8f", 0.1016, 0.2266, 0.7256], ["Cu", "8f", 0.1297, 0.3256, 0.064], ["Te", "4e", 0, 0.488, 0.25], ["Se", "8f", 0.1916, 0.0655, 0.2819]], "relaxed_in": "r²SCAN", "before_relaxation": {"source": "a calculated one from the Alexandria database", "space_group": "C2/c", "cell": {"a": 12.355, "b": 7.43, "c": 8.162, "beta": 121.25}, "sites": [["Cu", "8f", 0.0752, 0.0079, 0.4421], ["Cu", "8f", 0.1031, 0.2301, 0.725], ["Cu", "8f", 0.1293, 0.328, 0.0643], ["Te", "4e", 0, 0.483, 0.25], ["Se", "8f", 0.1925, 0.0661, 0.2836]]}}, "values": {"formation_energy_eV_per_atom": -0.044, "energy_above_hull_meV_per_atom": 87, "cohesive_energy_eV_per_atom": 3.45, "band_gap_eV": 0.15, "gap_is_direct": false, "least_direct_gap_eV": 0.47, "density_g_per_cm3": 7.03, "volume_Å3_per_atom": 17.5, "magnetic_order": "none", "formation_energy_with_spin_orbit_eV_per_atom": -0.041, "band_gap_with_spin_orbit_eV": 0.12, "least_direct_gap_with_spin_orbit_eV": 0.47, "dimensions_of_bonding": 3, "is_polar": false, "nearest_neighbours_Å": {"Cu–Se": 2.37, "Cu–Te": 2.52}, "neighbours": {"Cu1": "3 Se (2 at 2.42 and 1 at 2.83 Å) and 6 Cu at 2.46 to 2.70 Å", "Cu2": "2 Se at 2.37 and 3.00 Å, 1 Te at 2.52 Å and 7 Cu at 2.54 to 2.84 Å", "Cu3": "2 Se at 2.46 and 2.59 Å, 2 Te at 2.59 and 2.95 Å and 4 Cu (1 at 2.61, 2 at 2.68 and 1 at 2.84 Å)", "Te": "6 Cu (2 at 2.52, 2 at 2.59 and 2 at 2.95 Å)", "Se": "7 Cu at 2.37 to 3.00 Å"}, "lowest_mixture_of_other_formulas": [{"formula": "Cu3Se2", "space_group": "P-42_1m", "share_of_atoms": 0.556, "formation_energy_eV_per_atom": -0.191, "structure_is_from": "the Materials Project"}, {"formula": "Cu7Te4", "space_group": "P-3m1", "share_of_atoms": 0.306, "formation_energy_eV_per_atom": -0.081, "structure_is_from": "OQMD"}, {"formula": "Cu", "share_of_atoms": 0.139}], "energy_above_that_mixture_meV_per_atom": 87}, "notes_on_the_results": {"notes": ["With a gap as narrow as this crystal's, r²SCAN can put the wrong valley lowest, as it does in Ge.", "Through its 3 Se, Cu1 shares edges with 2 Cu, and corners with 14 Cu (Cu–Se–Cu 58 to 148°). Through its 1 Te and 2 Se, Cu2 shares edges with 2 Cu, and corners with 13 Cu (Cu–Se/Te–Cu 58 to 148°). Through its 2 Te and 2 Se, Cu3 shares edges with 3 Cu, and corners with 16 Cu (Cu–Se/Te–Cu 63 to 143°).", "No moments survive from a start with parallel spins.", "The band gap is indirect, from Γ to a point near k = (0.22, 0, 0.21). At their nearest, the two edges' k-points lie 0.28 Å⁻¹ apart. The least direct gap lies at a point near k = (0.13, 0, 0.16). Here k is in the reciprocal axes of the conventional cell."]}, "run_times": {"relaxation_and_ground_state": ["The learned potential PET-MAD, first guess at the structure, which DFT may not use (18 atoms): 13 s on 4 vCPUs (AMD EPYC).", "r²SCAN single point, 4 runs (18 atoms): from 15 s (45 k-points, light settings) to 31 s (36 k-points, spin-polarised) on 4 vCPUs, summing to 90 s.", "r²SCAN single point, 2 runs (18 atoms): 14 s (120 k-points) and 24 s (192 k-points) on 16 vCPUs (AMD EPYC).", "r²SCAN relaxation (18 atoms, 60 k-points, 7 steps): 21 s on 16 vCPUs (AMD EPYC).", "r²SCAN single point with band energies, 3 runs (18 atoms, 72 k-points): from 11 s (bands at 32 k-points) to 16 s (bands at 115 k-points) on 16 vCPUs, summing to 38 s.", "r²SCAN+SOC single point with band energies (18 atoms, 45 k-points, bands at 12 k-points): 29 s on 16 vCPUs (AMD EPYC).", "Together these used 40 vCPU-minutes."]}}